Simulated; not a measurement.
{"formula": "Pd9CuIn2", "space_group": "P4/mmm", "property": "plasma frequency and Fermi velocity", "method": {"name": "r²SCAN", "program": "The DFT code and BoltzTraP2 26.3.1", "known_error": "In our tests on 28 metals, its plasma frequencies missed the measured ones by 13% in the median and were mostly too high, most of all in the magnets Fe and FeSn, at 1.7 and 2.6 times the measured."}, "notes": ["BoltzTraP2 interpolated the bands from 1800 irreducible k-points. The sums over the Fermi surface are at 300 K, without spin–orbit coupling. The plasma frequency is Drude's, unscreened. All electrons are taken to have one mean free path λ, which isn't calculated. Correlations that make electrons heavier are left out."], "values": {"plasma_frequency_eV": 3.85, "rms_fermi_velocity_1e5_m_per_s": 3.3, "resistivity_times_mean_free_path_1e-16_ohm_m2": 13.7, "lowest_plasma_frequency_eV": 3.5, "highest_plasma_frequency_eV": 4.02, "resistivity_times_mean_free_path_along_best_axis_1e-16_ohm_m2": 13.2, "resistivity_times_mean_free_path_along_worst_axis_1e-16_ohm_m2": 14.9}, "structure": {"cell": {"a": 4.018, "c": 11.428}, "sites": [["Pd", "1a", 0, 0, 0], ["Pd", "2e", 0, 0.5, 0.5], ["Pd", "2g", 0, 0, 0.3273], ["Pd", "4i", 0, 0.5, 0.1567], ["Cu", "1c", 0.5, 0.5, 0], ["In", "2h", 0.5, 0.5, 0.3278]], "relaxed_in": "r²SCAN", "starting_structure": "a calculated one from the Alexandria database"}, "ground_state": {"method": "r²SCAN", "program": "dft", "energy_above_hull_meV_per_atom": 38, "magnetic_order": "none"}, "notes_on_the_results": {"notes": ["The plasma frequency is 4.02 eV in the ab plane and 3.50 along c, with a root mean square of 3.85. On their own k-mesh, these sums have 0.80 states per eV and atom at the Fermi level.", "The resistivity times λ is 13.2 × 10⁻¹⁶ Ω m² in the ab plane and 14.9 along c, with a harmonic mean of 13.7."]}, "run_times": {"this_property": ["r²SCAN single point with band energies (12 atoms, 256 k-points, bands at 50 k-points): 32 s on 4 vCPUs (Intel Xeon).", "r²SCAN single point with band energies, 10 runs (12 atoms, 256 k-points): from 8 s (bands at 115 k-points) to 37 s (bands at 600 k-points) on 16 vCPUs, summing to 4.3 min.", "BoltzTraP2, band interpolation and Boltzmann transport, 5 runs (12 atoms, 10 bands): from 8 s (50 irreducible k-points) to 37 s (1,800 irreducible k-points) on 4 vCPUs (AMD EPYC), summing to 75 s.", "Together these used 76 vCPU-minutes."]}}